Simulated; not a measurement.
{"formula": "Ba5Mg18Si13", "space_group": "P-62m", "property": "surface energy and work function", "of": {"face": "(2 1 -3 0)", "terminations": ["BaMg, with MgSi at 0.30 Å beneath it as cut", "BaSi, with BaMg at 0.41 Å beneath it as cut"]}, "method": {"name": "r²SCAN on a slab", "program": "dft", "known_error": "In our r²SCAN tests, work functions were 0.2 eV too low on average and up to 0.7 (37 faces of 16 crystals), and five elements' mean surface energies within 21% of measurement; compounds' are untested."}, "notes": ["The surface stress is rough: in our test on one face of a metal, it went from 0.8 to 1.9 N/m with the mesh and the thickness.", "The cut parts a slightly buckled plane of atoms, and a face that ends in the whole plane can have very different values.", "The cut breaks 12.2 Ba–Mg (3.54 to 3.84 Å), 9.9 Mg–Mg (3.06 to 3.36 Å), 8.1 Ba–Si (3.37 to 3.57 Å), 7.5 Mg–Si (2.67 to 2.83 Å) and 0.6 Si–Si (2.41 Å) bonds per nm², besides 2.3 Mg–Si (3.16 Å) contacts, for the two new faces together.", "The slab's two sides differ, so its energy and stress are their means, and any pair of numbers is in the order of the terminations.", "The slab is bare and stoichiometric. A learned potential (PET-OMat) chose its cut and starting positions, from which r²SCAN relaxed it, with its middle held. A reconstruction may have been missed, and no other thickness was tried."], "values": {"mean_surface_energy_J_per_m2": 0.88, "work_function_eV": [3.0, 2.88], "mean_tensile_surface_stress_averaged_over_directions_N_per_m": 0.6, "outer_atoms_move_out_from_slab_middle_A": [{"Ba": -0.12, "Mg": -0.19}, {"Si": -0.23, "Ba": 0.06}]}, "structure": {"cell": {"a": 14.515, "c": 4.489}, "sites": [["Ba", "2c", "1/3", "2/3", 0], ["Ba", "3g", 0.1802, 0, 0.5], ["Mg", "3f", 0.559, 0, 0], ["Mg", "3g", 0.7221, 0, 0.5], ["Mg", "6j", 0.1774, 0.8047, 0], ["Mg", "6k", 0.1218, 0.4837, 0.5], ["Si", "1a", 0, 0, 0], ["Si", "3f", 0.3717, 0, 0], ["Si", "3f", 0.8338, 0, 0], ["Si", "6k", 0.167, 0.6925, 0.5]], "relaxed_in": "r²SCAN", "starting_structure": "a calculated one from the Materials Project", "slab": {"atoms": 108, "thickness_A": 14.3, "surface_cell": {"a": 4.49, "b": 38.4, "gamma": 90.0}}}, "ground_state": {"method": "r²SCAN", "program": "dft", "energy_above_hull_meV_per_atom": 3, "magnetic_order": "none"}, "notes_on_the_results": {"notes": ["Another cut of this face gives 0.94 J/m², as the mean of its two sides."]}, "run_times": {"this_property": ["The learned potential PET-OMat, first guess at the structure, which DFT may not use (36 atoms): 16 s on 4 vCPUs (Intel Xeon).", "The learned potential PET-OMat, screening and relaxations of candidate slabs, 4 runs: from 79 s (at most 112 atoms, 1 face) to 5.0 min (at most 112 atoms, 7 faces) on 16 vCPUs, summing to 10 min.", "r²SCAN relaxation in a fixed cell, 5 runs (cell with vacuum): from 80 s (36 atoms, 27 k-points, 6 steps) to 5.2 min (108 atoms, 9 k-points, 7 steps) on 16 vCPUs (Intel Xeon), summing to 16 min.", "r²SCAN single point, 8 runs: from 60 s (36 atoms, 351 k-points) to 9.6 min (108 atoms, 26 k-points, cell with vacuum) on 16 vCPUs (Intel Xeon), summing to 28 min.", "Together these used 14 vCPU-hours.", "These runs were for 5 cuts of its faces together."]}}